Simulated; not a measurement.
{"formula": "Ca6As2PN", "space_group": "P2_1/c", "property": "effective masses", "method": {"name": "r²SCAN+rVV10 without spin–orbit coupling or phonons, as the bare bands' conductivity masses, averaged over each edge's carriers at 300 K", "program": "The DFT code and BoltzTraP2 26.3.1", "known_error": "In our tests against HSE06 with spin–orbit coupling, r²SCAN's mean masses were 8% off for the electrons of 12 semiconductors and 13% off for the holes of nine, which were mostly too light."}, "notes": ["A carrier's mass is the harmonic mean over directions.", "The distance to the next band is the least at one k-point, among the states within 0.1 eV of the edge.", "The remaining notes are on the crystal's structure and ground state.", "The gap in r²SCAN+rVV10 is typically 20 to 30% too narrow, by our tests."], "structure": {"cell": {"a": 6.899, "b": 7.251, "c": 12.028, "beta": 124.96}, "sites": [["Ca", "4e", 0.1599, 0.045, 0.2666], ["Ca", "4e", 0.2633, 0.6812, 0.0524], ["Ca", "4e", 0.3799, 0.2117, 0.0576], ["As", "4e", 0.2664, 0.0647, 0.7491], ["P", "2a", 0, 0, 0], ["N", "2d", 0.5, 0, 0.5]], "relaxed_in": "r²SCAN+rVV10", "starting_structure": "a calculated one from the Alexandria database"}, "values": {"electron_mass_mₑ": 0.4, "electron_masses_by_direction_mₑ": {"along b": 0.31, "along a": 0.37, "normal to the ab plane": 0.66}, "electron_density_of_states_mass_mₑ": 0.37, "effective_density_of_conduction_states_at_300_K_per_cm3": 5.6e+18, "conduction_bottom_at": "Γ", "distance_to_the_next_conduction_band_eV": 0.03, "hole_mass_mₑ": 1.4, "hole_masses_by_direction_mₑ": {"at 2° from the normal to the ab plane": 0.84, "along b": 1.7, "at 2° from a": 3.2}, "hole_density_of_states_mass_mₑ": 1.5, "effective_density_of_valence_states_at_300_K_per_cm3": 4.4e+19, "valence_top_at": "Γ", "distance_to_the_next_valence_band_eV": 0.0}, "ground_state": {"method": "r²SCAN+rVV10", "program": "dft", "energy_above_hull_meV_per_atom": 58, "magnetic_order": "none"}, "run_times": {"this_property": ["r²SCAN+rVV10 single point with band energies, 6 runs (20 atoms, 24 k-points): from 13 s (bands at 33 k-points) to 42 s (bands at 320 k-points) on 16 vCPUs (AMD EPYC), summing to 3.0 min.", "BoltzTraP2, band interpolation and Boltzmann transport (20 atoms, 9 bands, 616 irreducible k-points): 14 s on 4 vCPUs (AMD EPYC).", "Together these used 48 vCPU-minutes."]}}